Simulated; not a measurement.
{"formula": "VRh4Zn2Ge", "space_group": "P4/mmm", "property": "relaxed structure and formation energy", "method": {"name": "r²SCAN", "program": "dft", "known_error": "On magnetic metals in our tests, it missed measured formation enthalpies by 0.08 eV per atom and volumes by 2% on average. Its competing phases and elements may have used any of our builds. Put on one zero, their energies agreed within 0.13 meV per atom in nine of ten, but about one magnetic run in fifty ended in another state."}, "notes": ["A learned potential took the relaxation's first steps, and DFT finished it. No distortion of lower symmetry was looked for, except any that an order of spins or orbitals brings, so the crystal may be unstable against one.", "The hull is built from a list of measured and predicted phases of these elements, in the same method. Most of those were relaxed by a learned potential and then loosely by DFT, which in a few left the potential's cell as it was.", "In our tests the cohesive energies of 22 transition metals missed by 0.4 eV per atom on average, and a compound carries its elements' errors in proportion.", "The states at the Fermi level are averaged over about 0.1 eV.", "A label such as Zn1 counts that element's sites, in the structure's order.", "The formation energy is relative to bcc V, fcc Rh, hcp Zn and diamond Ge.", "Our list of phases has no other structure of this formula, so none was compared.", "r²SCAN can give a metal moments that are too large, or that the real one lacks, and can choose the wrong order."], "structure": {"cell": {"a": 4.229, "c": 6.018}, "sites": [["V", "1a", 0, 0, 0], ["Rh", "4i", 0, 0.5, 0.2551], ["Zn", "1b", 0, 0, 0.5], ["Zn", "1c", 0.5, 0.5, 0], ["Ge", "1d", 0.5, 0.5, 0.5]], "relaxed_in": "r²SCAN", "before_relaxation": {"source": "a calculated one from the Open Quantum Materials Database", "space_group": "P4/mmm", "cell": {"a": 4.243, "c": 6.112}, "sites": [["V", "1a", 0, 0, 0], ["Rh", "4i", 0, 0.5, 0.2524], ["Zn", "1b", 0, 0, 0.5], ["Zn", "1c", 0.5, 0.5, 0], ["Ge", "1d", 0.5, 0.5, 0.5]]}}, "values": {"formation_energy_eV_per_atom": -0.522, "energy_above_hull_meV_per_atom": 27, "cohesive_energy_eV_per_atom": 4.68, "band_gap_eV": 0.0, "states_at_fermi_level_per_eV_per_atom": 0.28, "unenhanced_sommerfeld_coefficient_mJ_per_K2_per_mol_of_atoms": 0.67, "density_g_per_cm3": 10.27, "volume_Å3_per_atom": 13.45, "magnetic_order": "antiferromagnetic", "kind_of_order_is_decided_in_this_method": true, "net_moment_μB_per_formula_unit": 0.0, "dimensions_of_bonding": 3, "is_polar": false, "nearest_neighbours_Å": {"Rh–Ge": 2.58, "Rh–Zn": 2.58, "V–Rh": 2.61}, "neighbours": {"V": "8 Rh at 2.61 Å and 6 Zn (4 at 2.99 and 2 at 3.01 Å)", "Rh": "4 Zn (2 at 2.58 and 2 at 2.61 Å), 2 Ge at 2.58 Å, 2 V at 2.61 Å and 6 Rh (1 at 2.95, 4 at 2.99 and 1 at 3.07 Å)", "Zn1": "8 Rh at 2.58 Å, 4 Ge at 2.99 Å and 2 V at 3.01 Å", "Zn2": "8 Rh at 2.61 Å, 4 V at 2.99 Å and 2 Ge at 3.01 Å", "Ge": "8 Rh at 2.58 Å and 6 Zn (4 at 2.99 and 2 at 3.01 Å)"}, "lowest_mixture_of_other_formulas": [{"formula": "Rh3Zn2Ge", "space_group": "P-3m1", "share_of_atoms": 0.625, "formation_energy_eV_per_atom": -0.575, "structure_is_by_analogy": true}, {"formula": "V5Rh6Ge", "space_group": "Immm", "share_of_atoms": 0.25, "formation_energy_eV_per_atom": -0.492, "structure_is_from": "Alexandria"}, {"formula": "VRh3Zn2", "space_group": "Cmmm", "share_of_atoms": 0.125, "formation_energy_eV_per_atom": -0.531, "structure_is_by_analogy": true}], "energy_above_that_mixture_meV_per_atom": 27}, "notes_on_the_results": {"notes": ["It has no gap, as the valence and conduction bands overlap, by at least 0.45 eV."]}, "run_times": {"relaxation_and_ground_state": ["The learned potential PET-OMat, first guess at the structure, which DFT may not use (8 atoms): 8 s on 4 vCPUs (AMD EPYC).", "r²SCAN single point, 10 runs: from 6 s (8 atoms, 294 k-points, light settings) to 26 s (8 atoms, 800 k-points, spin-polarised) on 4 vCPUs (AMD EPYC), summing to 3.0 min.", "r²SCAN single point, 6 runs (spin-polarised): from 12 s (16 atoms, 144 k-points, light settings) to 45 s (32 atoms, 200 k-points) on 16 vCPUs (AMD EPYC), summing to 2.2 min.", "r²SCAN relaxation, 4 runs (spin-polarised): from 13 s (8 atoms, 384 k-points, 7 steps) to 1.8 min (32 atoms, 200 k-points, 5 steps) on 16 vCPUs (AMD EPYC), summing to 2.7 min.", "r²SCAN single point with band energies, 4 runs (16 atoms, 400 k-points, spin-polarised): from 19 s (bands at 9 k-points) to 77 s (bands at 302 k-points) on 16 vCPUs (AMD EPYC), summing to 2.4 min.", "Together these used 2.2 vCPU-hours."]}}